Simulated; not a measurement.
{"material": "amorphous SiO₂/largely crystalline HfO₂ with an oxide layer of 75% P and 25% Sr", "family": "dipole layers between amorphous silica and largely crystalline hafnia", "design": {"dopant": "Sr", "codopant": "P", "share": 75}, "added_cations_1e14_per_cm2": {"P": 5.44, "Sr": 1.81}, "method": "Learned potentials made this structure. NEP89 quenched the two films, and PET-MAD relaxed them, and then, with every mass set to 25 u, melted the middle of the stack at 5000 K, held it at 3200 K for 4.5 ps, cooled it to 1400 K in 9 ps and then to 100 K, and relaxed it. r²SCAN at 500 eV (PAW, Γ point, dipole correction) then relaxed it for up to 12 steps, towards 0.12 eV/Å. Atoms tagged 0 stayed where the potentials put them, and those tagged 2 moved as one body. The undoped stacks' and crystalline oxides' values were calculated beforehand in the DFT code, with the same PAW files. A threshold shift is the vacuum step of a blank, which is the same stack with a layer of HfO₂, less this stack's. In trials with P alone, no chain of bonds joined the silica to the hafnia in 3 of 16 cells. The shift of such a cell is that of two separate faces with the oxide between them, and not of a bonded gate stack.", "check_against_measurements": "This method missed its check: for six elements, differences between mean shifts were 0.32 V off, where 0.25 was allowed and predicting no change gives 0.44. That supports a large change's direction, and not its size. The other quantities are unchecked. No measured shift was compared for P. Measured with Sr alone, in other stacks: the most negative of five caps of unknown dose (Kirsch et al., Applied Physics Letters, 2008), whose shifts were 0.25 to 0.6 V in size (Sivasubramani et al., VLSI Symposium 2007).", "limits": "There is no silicon channel, gate metal or fixed charge, and the layer was put at the interface by hand. The potentials have no explicit long-range electrostatics. PET-MAD's energies favour large dipoles more than r²SCAN's do, so it probably exaggerates differences between layers. The slab's free faces can set its gap. The melt's height is fixed by an assumed volume for each oxide, which the added thickness mostly repeats.", "note": "This is one small glass. Its step scatters from glass to glass by 0.6 to 1.2 V, depending on the layer, so only the mean of many is a prediction. A state's shares are as the DFT code divides it among the atoms, and another division would give other shares.", "zero_of_the_shifts": "The blank only adds HfO₂ to HfO₂, which should shift nothing, yet its vacuum step lies 0.26 ± 0.05 V from that of the stack with no layer, for an unknown cause. So the zero of these shifts is unsure by about that much, and those from the blank were mostly more negative than the measured ones.", "threshold_shift_of_all_cells_V": {"mean": -0.526, "standard_error": 0.096, "cells": 126, "mean_from_the_stack_with_no_layer": -0.262}, "r2SCAN": {"vacuum_step_hafnia_less_silica_eV": -2.317, "slab_gap_eV": 3.177, "highest_filled_state_shares": {"O": 0.95, "Si": 0.05, "Hf": 0.0, "P": 0.0, "Sr": 0.0}, "lowest_empty_state_shares": {"O": 0.37, "Si": 0.0, "Hf": 0.63, "P": 0.0, "Sr": 0.0}, "threshold_shift_V": 0.642, "largest_force_left_eV_per_angstrom": 0.089, "dopants": {"P": {"effective_coordination_number": 3.9, "oxygen_bond_angstrom": 1.534, "share_of_its_oxygens_on_Si": 0.18, "share_of_its_oxygens_on_Hf": 0.55}, "Sr": {"effective_coordination_number": 5.51, "oxygen_bond_angstrom": 2.601, "share_of_its_oxygens_on_Si": 0.27, "share_of_its_oxygens_on_Hf": 0.36}}, "Si_O_Si_bridges": 46, "oxygens_on_one_Si": 5, "O_O_bonds": 0}, "structure_from_the_learned_potentials": {"cell_angstrom": [10.5, 10.5, 30.0], "elements": "O O O Si O O O Si Si Si O O O O Si O O O O O O O O O O Si Si O O O Si Si O Si O O Si O O O Si Si Si O Si O O Si O O O O O O O O Si O Si O O Si Si O Si O Si Si O Si O O O Hf O O Hf O O Hf O O O Hf O O Hf Hf Hf O O Hf Hf O O O Hf Hf O O O O O O O Hf O Hf Hf Hf O O O O O O O Hf O O Hf O O Hf O Hf O O O Hf Hf O Hf O O O O O O O O Hf Hf O P O P O Sr O O P O O O P O P P O O O O O O Sr O O O", "tags": "1001110110101101100000101001101011100010000010100111001000101100001101112212211111121222211122112122221221111212122211112211211111112121122221211111111111111111111111111", "positions_angstrom": [[6.992, 0.675, 11.744], [8.244, 7.063, 5.135], [1.873, 1.411, 6.954], [3.531, 3.935, 12.094], [3.185, 5.398, 12.576], [2.298, 6.41, 10.233], [1.326, 9.439, 7.223], [6.845, 6.708, 10.606], [9.775, 2.754, 9.536], [7.905, 9.722, 8.43], [5.053, 4.025, 15.828], [9.821, 8.393, 6.413], [7.888, 7.857, 11.027], [2.152, 3.15, 12.658], [4.308, 3.884, 6.343], [2.464, 1.173, 11.203], [5.988, 2.752, 9.991], [9.495, 9.501, 8.76], [7.973, 9.884, 5.22], [5.726, 4.216, 5.62], [7.394, 2.097, 5.487], [3.8, 10.243, 7.448], [6.751, 5.57, 16.808], [7.485, 3.846, 7.536], [7.326, 5.852, 9.299], [7.238, 3.66, 5.924], [0.405, 1.994, 6.703], [0.523, 2.806, 10.564], [6.516, 5.637, 11.818], [1.698, 5.361, 7.69], [4.804, 8.433, 11.532], [2.68, 9.256, 8.071], [3.677, 3.841, 10.499], [2.515, 10.101, 10.963], [8.525, 1.971, 10.15], [7.784, 0.582, 7.55], [1.443, 4.853, 6.16], [3.001, 4.612, 5.649], [4.934, 3.596, 12.824], [8.394, 4.509, 5.145], [8.338, 4.94, 8.394], [3.43, 1.327, 7.344], [1.965, 6.646, 8.629], [0.536, 7.417, 8.686], [7.414, 9.522, 11.383], [4.382, 4.26, 7.947], [9.408, 4.309, 9.394], [0.031, 8.687, 7.816], [7.431, 8.528, 7.392], [2.088, 9.669, 9.505], [4.084, 9.802, 11.026], [6.115, 8.952, 12.322], [0.649, 3.451, 6.067], [0.347, 5.81, 5.356], [7.07, 9.813, 9.768], [4.195, 2.248, 6.256], [9.213, 5.822, 5.671], [9.158, 5.789, 7.298], [6.391, 4.351, 12.754], [9.852, 1.128, 5.823], [3.483, 7.805, 12.258], [1.292, 2.095, 11.755], [8.248, 0.815, 5.996], [3.086, 7.684, 8.01], [8.273, 8.459, 5.976], [10.147, 2.132, 8.099], [2.36, 6.644, 11.886], [4.57, 3.23, 9.288], [3.798, 1.894, 8.816], [7.151, 2.092, 11.017], [1.046, 6.692, 12.762], [5.361, 7.404, 10.384], [9.132, 1.015, 22.589], [5.208, 9.852, 23.29], [5.34, 7.965, 19.218], [3.934, 2.709, 24.488], [5.407, 6.172, 22.977], [2.235, 9.515, 20.424], [9.75, 2.621, 20.306], [3.605, 4.036, 20.465], [1.836, 6.652, 21.089], [7.825, 6.635, 18.93], [0.195, 2.732, 17.112], [2.828, 7.735, 24.234], [1.218, 9.518, 11.868], [1.04, 4.385, 22.794], [5.301, 2.639, 22.947], [7.761, 0.972, 24.126], [0.37, 6.381, 22.777], [8.283, 2.495, 16.628], [4.646, 5.892, 20.525], [8.709, 4.323, 20.385], [2.587, 4.388, 24.097], [3.388, 9.69, 24.682], [8.939, 3.851, 22.352], [7.236, 6.829, 21.898], [10.469, 2.583, 23.054], [3.153, 0.876, 20.433], [6.007, 8.12, 23.779], [6.856, 5.96, 24.475], [3.794, 4.292, 22.452], [6.322, 4.358, 22.57], [9.36, 4.616, 15.958], [8.722, 9.493, 24.088], [1.133, 8.33, 23.324], [0.405, 9.759, 18.771], [2.108, 2.553, 20.83], [8.73, 7.756, 20.428], [9.181, 6.176, 17.222], [7.982, 7.594, 23.649], [6.322, 10.199, 18.59], [9.13, 2.642, 24.607], [7.202, 9.104, 20.595], [1.456, 2.718, 24.66], [1.558, 6.144, 24.538], [1.112, 0.726, 23.119], [0.852, 9.244, 16.89], [9.616, 9.422, 15.849], [8.899, 7.654, 15.978], [9.872, 4.708, 18.729], [10.219, 9.822, 22.526], [3.861, 7.762, 22.576], [0.651, 6.318, 17.096], [0.991, 6.18, 19.139], [6.145, 0.029, 24.865], [5.992, 5.792, 18.906], [4.84, 9.767, 20.736], [4.714, 2.472, 20.788], [1.417, 0.964, 19.002], [3.355, 7.832, 20.461], [0.716, 2.849, 19.057], [9.224, 10.397, 17.805], [7.894, 4.286, 23.973], [2.006, 4.418, 19.189], [6.425, 0.911, 22.561], [9.486, 7.912, 22.305], [7.842, 10.317, 15.576], [6.655, 2.725, 24.456], [9.286, 6.018, 23.985], [3.811, 0.913, 22.612], [4.012, 6.0, 24.496], [7.439, 0.762, 17.144], [2.687, 1.108, 24.258], [6.87, 4.26, 19.66], [5.97, 9.3, 19.743], [0.203, 1.16, 12.546], [10.439, 10.111, 12.562], [10.113, 7.745, 18.921], [2.799, 7.855, 16.324], [5.545, 1.432, 16.723], [6.702, 4.924, 14.31], [4.122, 1.086, 17.134], [2.729, 4.857, 16.247], [7.39, 3.214, 12.212], [3.323, 2.509, 16.816], [3.808, 4.008, 16.801], [9.864, 5.957, 20.889], [5.87, 5.396, 15.541], [9.607, 3.072, 16.062], [3.502, 10.429, 16.454], [9.862, 9.629, 20.579], [4.936, 6.537, 15.369], [2.648, 7.306, 18.687], [10.443, 9.65, 14.006], [10.078, 2.655, 14.71], [0.959, 4.89, 14.341], [9.126, 9.802, 11.879], [4.413, 4.42, 18.182], [4.024, 1.041, 18.66]]}, "structure_after_r2SCAN": {"cell_angstrom": [10.5, 10.5, 30.0], "elements": "O O O Si O O O Si Si Si O O O O Si O O O O O O O O O O Si Si O O O Si Si O Si O O Si O O O Si Si Si O Si O O Si O O O O O O O O Si O Si O O Si Si O Si O Si Si O Si O O O Hf O O Hf O O Hf O O O Hf O O Hf Hf Hf O O Hf Hf O O O Hf Hf O O O O O O O Hf O Hf Hf Hf O O O O O O O Hf O O Hf O O Hf O Hf O O O Hf Hf O Hf O O O O O O O O Hf Hf O P O P O Sr O O P O O O P O P P O O O O O O Sr O O O", "tags": "1001110110101101100000101001101011100010000010100111001000101100001101112212211111121222211122112122221221111212122211112211211111112121122221211111111111111111111111111", "positions_angstrom": [[7.016, 0.648, 11.728], [8.244, 7.063, 5.135], [1.873, 1.411, 6.954], [3.526, 3.931, 12.052], [3.229, 5.403, 12.532], [2.299, 6.438, 10.243], [1.326, 9.439, 7.223], [6.827, 6.707, 10.545], [9.779, 2.751, 9.526], [7.905, 9.722, 8.43], [5.011, 3.962, 15.555], [9.821, 8.393, 6.413], [7.879, 7.823, 11.033], [2.131, 3.178, 12.624], [4.308, 3.884, 6.343], [2.53, 1.193, 11.225], [6.002, 2.73, 9.966], [9.495, 9.501, 8.76], [7.973, 9.884, 5.22], [5.726, 4.216, 5.62], [7.394, 2.097, 5.487], [3.8, 10.243, 7.448], [6.661, 5.508, 16.593], [7.485, 3.846, 7.536], [7.318, 5.885, 9.236], [7.238, 3.66, 5.924], [0.405, 1.994, 6.703], [0.569, 2.816, 10.504], [6.457, 5.579, 11.68], [1.698, 5.361, 7.69], [4.837, 8.44, 11.519], [2.68, 9.256, 8.071], [3.673, 3.852, 10.46], [2.566, 10.131, 10.93], [8.556, 1.924, 10.132], [7.784, 0.582, 7.55], [1.443, 4.853, 6.16], [3.001, 4.612, 5.649], [4.932, 3.539, 12.744], [8.394, 4.509, 5.145], [8.338, 4.94, 8.394], [3.43, 1.327, 7.344], [1.965, 6.646, 8.629], [0.536, 7.417, 8.686], [7.426, 9.498, 11.363], [4.382, 4.26, 7.947], [9.373, 4.3, 9.422], [0.031, 8.687, 7.816], [7.431, 8.528, 7.392], [2.101, 9.735, 9.481], [4.12, 9.795, 10.989], [6.138, 8.942, 12.327], [0.649, 3.451, 6.067], [0.347, 5.81, 5.356], [7.056, 9.782, 9.758], [4.195, 2.248, 6.256], [9.213, 5.822, 5.671], [9.158, 5.789, 7.298], [6.378, 4.302, 12.619], [9.852, 1.128, 5.823], [3.538, 7.815, 12.284], [1.317, 2.102, 11.704], [8.248, 0.815, 5.996], [3.086, 7.684, 8.01], [8.273, 8.459, 5.976], [10.147, 2.132, 8.099], [2.409, 6.67, 11.887], [4.582, 3.222, 9.272], [3.798, 1.894, 8.816], [7.172, 2.05, 10.975], [1.132, 6.76, 12.819], [5.358, 7.431, 10.346], [8.98, 0.898, 22.228], [5.057, 9.735, 22.929], [5.264, 7.836, 18.904], [3.783, 2.592, 24.127], [5.256, 6.056, 22.617], [2.122, 9.391, 20.02], [9.726, 2.526, 20.032], [3.497, 3.912, 20.105], [1.704, 6.548, 20.679], [7.73, 6.519, 18.631], [0.077, 2.632, 16.765], [2.676, 7.618, 23.873], [1.262, 9.504, 11.793], [0.888, 4.268, 22.434], [5.15, 2.522, 22.586], [7.61, 0.856, 23.765], [0.218, 6.264, 22.416], [8.154, 2.367, 16.375], [4.524, 5.784, 20.222], [8.632, 4.201, 20.046], [2.436, 4.271, 23.736], [3.237, 9.573, 24.322], [8.788, 3.733, 22.008], [7.091, 6.716, 21.539], [10.318, 2.466, 22.694], [3.054, 0.752, 20.048], [5.855, 8.004, 23.418], [6.705, 5.843, 24.114], [3.642, 4.175, 22.091], [6.17, 4.241, 22.21], [9.169, 4.498, 15.694], [8.57, 9.376, 23.727], [0.982, 8.213, 22.964], [0.335, 9.639, 18.451], [2.023, 2.435, 20.447], [8.638, 7.636, 20.084], [9.029, 6.072, 16.928], [7.831, 7.477, 23.288], [6.22, 10.054, 18.234], [8.979, 2.525, 24.246], [7.109, 9.003, 20.264], [1.305, 2.601, 24.299], [1.406, 6.027, 24.178], [0.96, 0.609, 22.758], [0.767, 9.082, 16.607], [9.512, 9.269, 15.603], [8.755, 7.514, 15.659], [9.796, 4.594, 18.404], [10.067, 9.706, 22.165], [3.71, 7.645, 22.215], [0.524, 6.179, 16.68], [0.955, 6.07, 18.68], [5.994, -0.088, 24.504], [5.904, 5.676, 18.638], [4.736, 9.662, 20.382], [4.601, 2.344, 20.421], [1.321, 0.861, 18.626], [3.246, 7.699, 20.08], [0.628, 2.744, 18.704], [9.121, 10.259, 17.494], [7.742, 4.169, 23.612], [1.927, 4.295, 18.807], [6.273, 0.794, 22.2], [9.34, 7.807, 21.967], [7.766, 10.184, 15.234], [6.504, 2.608, 24.095], [9.135, 5.901, 23.624], [3.66, 0.796, 22.251], [3.861, 5.884, 24.136], [7.327, 0.612, 16.792], [2.535, 0.992, 23.897], [6.776, 4.14, 19.365], [5.877, 9.18, 19.408], [0.214, 1.132, 12.418], [10.47, 10.092, 12.449], [10.028, 7.594, 18.578], [2.713, 7.831, 15.81], [5.452, 1.292, 16.334], [6.713, 4.922, 14.14], [4.024, 0.975, 16.74], [2.681, 4.781, 15.981], [7.42, 3.187, 12.146], [3.261, 2.42, 16.47], [3.754, 3.912, 16.503], [9.706, 5.841, 20.583], [5.806, 5.348, 15.313], [9.445, 2.962, 15.756], [3.367, 10.365, 16.018], [9.76, 9.5, 20.228], [4.876, 6.485, 15.135], [2.605, 7.18, 18.269], [10.492, 9.631, 13.887], [9.878, 2.582, 14.389], [0.826, 4.882, 14.261], [9.155, 9.767, 11.788], [4.35, 4.279, 17.9], [3.925, 0.88, 18.264]]}, "run_times": ["melt and quench of 2 cells with the learned potential PET-MAD, 64 runs (169 atoms): 3,320 to 8,867 s each on 4 vCPUs (AMD EPYC).", "r²SCAN relaxation, 127 runs (169 atoms): 142 to 1,340 s each on 16 vCPUs (AMD EPYC, Intel Xeon).", "HSE06 single point, 4 runs (169 atoms): 420 to 1,516 s each on 16 vCPUs (AMD EPYC, Intel Xeon)."]}